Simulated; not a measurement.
{"step": "CCHCHCHCHCC* + O* → CCCHCHCHCC* + OH*", "face": "Mo(110)", "about": "Part of a network of reactions for the thermal atomic layer deposition of Mo on itself. The slab was cut from the crystal at rev-vdW-DF2's lattice (a = 3.149 Å), and is 6.7 Å thick, with its lowest 50% of atoms held. In rev-vdW-DF2's tests of this slab with Cl, CO and an adatom, a finer k-mesh than the energies' moved an energy of adsorption by up to 0.03 eV (1.5%), a wider cell (where the site was the same) by 0.02 eV (0.8%), and more held layers by 0.02 eV (0.9%), where the percentages are of those energies' mean size. ", "method": "Plane-wave PAW DFT in our DFT code. rev-vdW-DF2 made the structures and vibrations, from starts that learned potentials proposed, and r²SCAN+rVV10, optB88-vdW and RPBE are single points on those structures. optB88-vdW is close kin to rev-vdW-DF2, so their agreement shows little, and RPBE has no dispersion, so it binds large fragments too weakly. A star marks what is adsorbed. Each fragment is alone in its cell on a clean face, where a film that grows is crowded and rough. Energies are electronic, with no zero-point energy unless they say so. The slab is Mo64, with its lowest 32 atoms held, in a cell of 1.12 nm² by 22.5 Å, with a dipole correction. Its k-mesh is 2×2 shifted for structures and 3×3 for energies, which are extrapolated from a Gaussian smearing of 0.2 eV. Each energy had a search for lower electronic states. rev-vdW-DF2's also tested for a magnet, and the other methods have spin only where it found one. Wavenumbers are with the slab held still, so by the reduced mass the stretch of a bond to one of its atoms is too low, by up to about half where that atom is much the lighter. Reactants and products are each at their lowest found, and apart, from runs that aren't among those timed here. Atoms count as bonded within 1.22 times the sum of their covalent radii plus 0.1 Å, and hollows of different stacking aren't told apart.", "search": "The learned potential PET-MAD began 18 scans and 40 guesses with the bonds half made, and refined the lowest, which it also tried at 24 other places. Another learned potential climbed from 32 copies of the lowest tops. DFT tried 4 of the lowest paths, and a lower one may exist. Moves between sites and conformers are taken to be faster than the step. One calculator jumped between all these structures, which is the likely cause of any warning on its trajectory's energy.", "known_errors": ["Against 15 barriers of small molecules on Ru, Rh, Ir and NiAl, derived from measurements (three are those of functionals that match molecular beams, one of them RPBE), the mean absolute error was 0.41 eV (46% of the mean size) in rev-vdW-DF2, 0.50 (55%) in r²SCAN+rVV10, 0.35 (39%) in optB88-vdW and 0.16 (18%) in RPBE. On average rev-vdW-DF2 put the 7 from the gas 0.56 eV (77%) too low, the 5 splittings on the surface 0.29 eV (31%) too low and the 3 recombinations 0.28 eV (22%) too high. In rev-vdW-DF2, 29 differences between them of over 0.2 eV (0.87 on average) were 58% off, and 86% had the right sign. So rev-vdW-DF2 missed our pass mark (0.2 eV and 25%, with differences under 50% off and 85% right in sign). RPBE met it. Trends between faces are barely tested. No measured case had a halogen, a precursor or a large ligand, or was on Mo or a silicide.", "A random 162 steps were searched again on PET-MAD alone, about three times as hard and from another seed. In rev-vdW-DF2 its top was over 0.1 eV lower (about 14% of a typical barrier) in 24, and that much higher in 11. Only 10 of the lower ones were converged saddles that lead to the products, and those were at most 0.5 eV lower.", "As a test of the program alone, VASP made r²SCAN+rVV10 single points on the same structures for 1099 steps of smaller fragments without spin. Its barriers differed from our DFT code's by a mean 0.004 eV (0.6% of their mean size), and by at most 0.03."], "outcome": "The top is a saddle that was converged on DFT's forces, with a negative curvature along its mode. DFT relaxations from its two sides gave the structures before and after it. Those could stop at 0.05 eV/Å, so either may be a shelf and no true minimum.", "top_above_the_reactants_eV": {"rev-vdW-DF2": 2.0, "r²SCAN+rVV10": 2.1, "optB88-vdW": 2.08, "RPBE": 2.09, "range": "0.10 eV, 5% of their mean size (0.10 eV without RPBE)"}, "reaction_energy_eV": {"rev-vdW-DF2": 0.91, "r²SCAN+rVV10": 0.95, "optB88-vdW": 0.96, "RPBE": 0.94, "range": "0.05 eV, 5% of their mean size (0.05 eV without RPBE)", "signs": "agree"}, "rates": {"about": "By transition-state theory, at kT/h over the highest in free energy of the top and the two sides, with no tunnelling, diffusion or count of equivalent paths. Where two fragments meet, a constant is per site, and is to be multiplied by both coverages. The adsorbate's atoms vibrate harmonically on a rigid slab, with imaginary modes and those under 50 cm⁻¹ raised to that, which understates the entropy of what is loosely bound.", "°C": [200, 300, 400], "forward": {"rev-vdW-DF2_zero_point_change_to_the_top_eV": -0.16, "rev-vdW-DF2_prefactor_over_the_top_at_300_°C_per_s": "9.8e+12", "log10_rate_constant_per_s": {"rev-vdW-DF2": [-6.7, -3.2, -0.7], "r²SCAN+rVV10": [-7.8, -4.1, -1.5], "optB88-vdW": [-7.6, -4.0, -1.4], "RPBE": [-7.7, -4.1, -1.5], "range": [1.1, 0.9, 0.8], "range_without_RPBE": [1.1, 0.9, 0.8]}}, "backward": {"rev-vdW-DF2_zero_point_change_to_the_top_eV": -0.14, "rev-vdW-DF2_prefactor_over_the_top_at_300_°C_per_s": "4.6e+12", "log10_rate_constant_per_s": {"rev-vdW-DF2": [2.5, 4.3, 5.6], "r²SCAN+rVV10": [1.9, 3.8, 5.1], "optB88-vdW": [2.2, 4.0, 5.3], "RPBE": [1.8, 3.7, 5.1], "range": [0.7, 0.6, 0.5], "range_without_RPBE": [0.6, 0.5, 0.5]}}}, "in_rev-vdW-DF2": {"apart": {"CCHCHCHCHCC*": "C to 3 Mo (×3); C to 1 Mo (×3); C to 2 Mo", "O*": "O to 3 Mo", "CCCHCHCHCC*": "C to 3 Mo (×4); C to 1 Mo (×2)", "OH*": "O to 3 Mo"}, "along_the_path": {"before": {"eV_against_the_top_on_the_structures_mesh": -1.39, "parting_C9–H10_Å": 1.12, "forming_H10–O12_Å": 2.55, "bonded": "C to 3 Mo (×3); C to 1 Mo (×3); C to 2 Mo; O to 3 Mo"}, "top": {"eV_against_the_top_on_the_structures_mesh": 0.0, "parting_C9–H10_Å": 1.6, "forming_H10–O12_Å": 1.22, "bonded": "C to 3 Mo (×2); C to 1 Mo (×2); C to 2 Mo (×2); H to 1 Mo; C to 4 Mo; O to 3 Mo"}, "after": {"eV_against_the_top_on_the_structures_mesh": -0.52, "parting_C9–H10_Å": 3.03, "forming_H10–O12_Å": 0.97, "bonded": "C to 3 Mo (×2); C to 1 Mo (×2); C to 2 Mo (×2); C to 4 Mo; O to 3 Mo"}}, "at_the_top": {"bonds_to_the_slab_Å": {"C1–Mo(s)": [2.04, 2.2, 2.23], "C2–Mo(s)": [2.17, 2.33, 2.51], "C3–Mo(s)": [2.42], "C5–Mo(s)": [2.29], "C7–Mo(s)": [2.34, 2.6], "C9–Mo(s)": [2.24, 2.31], "H10–Mo(s)": [2.01], "C11–Mo(s)": [2.08, 2.18, 2.44, 2.45], "O12–Mo(s)": [2.14, 2.16, 2.19]}, "own_bonds_Å": {"C1–C2": 1.39, "C2–C3": 1.43, "C3–C5": 1.42, "C5–C7": 1.47, "C7–C9": 1.45, "C9–C11": 1.41, "H10–O12": 1.22}, "bader_charge_e": -3.41, "bader_charges_e": {"C1": -0.72, "C2": -0.52, "C3": -0.08, "C5": -0.15, "C7": -0.2, "C9": -0.4, "C11": -0.8, "O12": -1.11}, "work_function_eV": {"clean": 4.84, "with_it": 4.54}, "d_band_centre_of_the_bonded_atoms_when_clean_eV": -0.21, "largest_move_of_a_slab_atom_Å": 0.21, "wavenumbers_cm-1": "1448i 166 198 258 270 290 327 340 355 362 407 414 432 450 462 513 552 604 671 732 775 850 893 1003 1056 1088 1159 1203 1300 1318 1379 1443 1445 2910 3014 3065", "structure_Å": "C1 0.00 0.00 1.39; C2 -0.23 -1.35 1.62; C3 0.11 -2.53 2.36; H4 1.09 -2.58 2.86; C5 -0.76 -3.65 2.44; H6 -0.38 -4.54 2.94; C7 -2.19 -3.56 2.14; H8 -2.72 -2.67 2.51; C9 -2.94 -4.75 1.83; H10 -1.95 -6.01 1.92; C11 -4.23 -4.82 1.26; O12 -1.17 -6.82 1.44; Mo(s) 1.39 -0.96 -0.02; Mo(s) 0.29 1.60 0.15; Mo(s) -1.58 -0.78 0.02; Mo(s) -0.49 -3.39 0.18; Mo(s) -3.23 -3.30 0.06; Mo(s) -2.47 -5.94 -0.02; Mo(s) -5.23 -6.16 0.02; Mo(s) -5.92 -3.50 0.09; Mo(s) -1.48 -8.53 0.12; Mo(s) 0.33 -6.02 0.11"}}, "run_times": ["a search for a fragment's poses with the learned potential PET-MAD (75 atoms): 186 s on 16 vCPUs (AMD EPYC).", "a search for a step's saddles with the learned potential PET-MAD (76 atoms): 1,142 s on 16 vCPUs (AMD EPYC).", "rev-vdW-DF2 search for a saddle and its ends in our DFT code, with the learned potential PET-MAD choosing the steps, 2 runs (76 atoms): 625 to 926 s each on 16 vCPUs (AMD EPYC).", "rev-vdW-DF2 relaxation of a slab in our DFT code (64 atoms): 29 s on 16 vCPUs (AMD EPYC).", "rev-vdW-DF2 single point on a slab in our DFT code, with a search for lower electronic states, 3 runs (64 to 76 atoms): 19 to 338 s each on 16 vCPUs (AMD EPYC).", "r²SCAN+rVV10 single point on a slab in our DFT code, with a search for lower electronic states, 2 runs (64 to 76 atoms): 123 to 194 s each on 16 vCPUs (AMD EPYC).", "optB88-vdW single point on a slab in our DFT code, with a search for lower electronic states, 2 runs (64 to 76 atoms): 37 to 78 s each on 16 vCPUs (AMD EPYC).", "RPBE single point on a slab in our DFT code, with a search for lower electronic states, 2 runs (64 to 76 atoms): 32 to 58 s each on 16 vCPUs (AMD EPYC).", "searches for saddles and their ends with a learned potential, and not DFT (76 atoms): 15 s on one shared H100.", "rev-vdW-DF2 force constants of an adsorbate by finite differences in our DFT code, 2 runs (76 atoms): 659 to 771 s each on 16 vCPUs (AMD EPYC)."]}